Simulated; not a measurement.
{"formula": "BaLa2Sc2O7", "space_group": "P4_2/mnm", "property": "lattice thermal conductivity", "of": {"temperature_K": 600}, "method": {"name": "the phonons' Boltzmann equation with three-phonon, four-phonon and isotope scattering, and wave-like tunnelling between branches, on forces from r²SCAN", "program": "The DFT code, phono3py 4.13 and FourPhonon 1.3, with our own scripts for the force constants", "known_error": "In our test of r²SCAN near 300 K on 7 crystals with such strongly damped phonons, it was typically a factor of 1.4 from the measured value, and mostly too low."}, "notes": ["The crystal is taken as perfectly ordered, and any mixing of its elements on one kind of site, as in a solid solution, would usually lower the conductivity, and greatly if their masses differ widely.", "The conductivity is a mean over directions, for the perfect lattice as it is at 0 K, whether or not that survives to this temperature.", "The force constants were fitted to the forces in 30 randomly displaced supercells, with Born charges found by perturbation theory with r²SCAN.", "The strongest bonds set the cubic forces' share, which says little of a loosely held atom.", "The carriers' medians are weighted by the heat that each mode carries, and that of the free path needn't be the product of the other two. These medians follow whichever modes still carry the heat, so more scattering can raise them.", "Branches are counted from the lowest at each wavevector.", "The phonons' mesh has 75 wavevectors, and a listed mode's share of the heat is that of all its equivalent wavevectors together. The modes nearest Γ also stand for the longer waves that the mesh misses, so their shares, and those of the lowest frequencies, depend on the mesh.", "Tunnelling between branches is in the conductivity, and is left out of the shares of the heat and of the medians.", "The grains' walls are taken to scatter every phonon. The values by axis within one grain have the bulk crystal's tunnelling.", "Wavevectors q are in the reciprocal axes of the conventional cell.", "The remaining notes are on the crystal's structure and ground state.", "The gap in r²SCAN is typically 20 to 30% too narrow, by our tests."], "caution": "Some of these results are doubtful; see the notes after them.", "structure": {"cell": {"a": 5.824, "c": 20.665}, "sites": [["Ba", "4f", 0.2417, 0.2417, 0], ["La", "8j", 0.23, 0.23, 0.1836], ["Sc", "8j", 0.2443, 0.2443, 0.4007], ["O", "4e", 0, 0, 0.0941], ["O", "4e", 0, 0, 0.3759], ["O", "4g", 0.2814, 0.7186, 0], ["O", "8h", 0, 0.5, 0.11], ["O", "8j", 0.305, 0.305, 0.2921]], "relaxed_in": "r²SCAN", "starting_structure": "a calculated one from the Materials Project"}, "values": {"conductivity_W_per_m_K": 2.1, "conductivity_by_axis_W_per_m_K": {"a": 2.1, "b": 2.1, "c": 2.1}, "isotopically_pure_conductivity_W_per_m_K": 2.1, "conductivity_in_100_nm_grains_W_per_m_K": 1.8, "conductivity_by_axis_within_one_100_nm_grain_W_per_m_K": {"a": 1.9, "b": 1.9, "c": 1.8}, "frequency_below_which_heat_is_carried_in_100_nm_grains_cm-1": {"50%": 55, "90%": 329}, "percent_of_heat_by_the_lowest_three_branches_in_100_nm_grains": 51, "lattice_thermal_diffusivity_mm2_per_s": 0.78, "isochoric_heat_capacity_MJ_per_m3_K": 2.7, "heat_carriers": {"median_free_path_nm": 18, "median_speed_km_per_s": 2.8, "median_lifetime_ps": 6.4, "percent_of_heat_capacity_that_carries_half_the_heat": 0.39}, "frequency_below_which_heat_is_carried_cm-1": {"50%": 47, "90%": 297}, "percent_of_heat_by_frequency_cm-1": {"0 to 50": 51, "50 to 100": 29, "100 to 150": 2, "150 to 200": 3, "200 to 250": 3, "250 to 300": 3, "300 to 350": 3, "350 to 400": 4, "over 400": 3}, "percent_of_heat_by_branch": {"1": 20, "2": 30, "3": 8, "4": 6, "5": 5, "6": 6, "7 to 144": 24}, "modes_that_carry_the_most_heat": [{"branch": 2, "at": "q = (1/5, 0, 0)", "equivalent_wavevectors": 4, "frequency_cm-1": 40, "speed_km_per_s": 3.3, "lifetime_ps": 15, "percent_of_heat": 10.0}, {"branch": 2, "at": "q = (1/5, 0, 1/3)", "equivalent_wavevectors": 8, "frequency_cm-1": 43, "speed_km_per_s": 2.8, "lifetime_ps": 9.1, "percent_of_heat": 7.5}, {"branch": 1, "at": "q = (1/5, 0, 0)", "equivalent_wavevectors": 4, "frequency_cm-1": 40, "speed_km_per_s": 3.0, "lifetime_ps": 10, "percent_of_heat": 6.1}, {"branch": 1, "at": "q = (1/5, 0, 1/3)", "equivalent_wavevectors": 8, "frequency_cm-1": 40, "speed_km_per_s": 2.8, "lifetime_ps": 6.8, "percent_of_heat": 5.4}, {"branch": 1, "at": "q = (0, 0, 1/3)", "equivalent_wavevectors": 2, "frequency_cm-1": 19, "speed_km_per_s": 3.5, "lifetime_ps": 41, "percent_of_heat": 5.3}, {"branch": 2, "at": "q = (0, 0, 1/3)", "equivalent_wavevectors": 2, "frequency_cm-1": 19, "speed_km_per_s": 3.5, "lifetime_ps": 41, "percent_of_heat": 5.3}, {"branch": 3, "at": "q = (0, 0, 1/3)", "equivalent_wavevectors": 2, "frequency_cm-1": 33, "speed_km_per_s": 6.1, "lifetime_ps": 14, "percent_of_heat": 5.2}, {"branch": 2, "at": "q = (1/5, 1/5, 1/3)", "equivalent_wavevectors": 8, "frequency_cm-1": 55, "speed_km_per_s": 2.7, "lifetime_ps": 5.2, "percent_of_heat": 3.2}], "heat_capacity_weighted_anharmonic_linewidth_percent_of_frequency": 7.0, "cubic_forces_at_classical_thermal_displacements_percent_of_harmonic": 19, "four_phonon_percent_of_heat_carrying_phonons_scattering": 10, "tunnelling_percent_of_conductivity": 42}, "ground_state": {"method": "r²SCAN", "program": "dft", "energy_above_hull_meV_per_atom": 0, "magnetic_order": "none"}, "notes_on_the_results": {"notes": ["The conductivity would be 7% higher without four-phonon scattering, and unchanged in the relaxation-time approximation.", "Our own correction for the longest sound waves, which phono3py's mesh samples poorly, gives 8% of the conductivity.", "Tunnelling isn't calculated again for the mean values without four-phonon scattering, with one isotope of each element and in grains, but is held at 0.89 W/(m K).", "By the fitted force constants, the lowest optical mode at Γ is 52 cm⁻¹, moving the atoms mostly perpendicular to c, with 57% of its kinetic energy on Ba, 19% on La, 13% on Sc and 11% on O; and the lowest mode of the waves that double the cell, at Z, is 29 cm⁻¹, moving the atoms mostly perpendicular to c, with 45% of its kinetic energy on La, 24% on Ba, 17% on O and 14% on Sc. Under 40 cm⁻¹ the fit can be off by tens of cm⁻¹, and can hide a weak instability.", "At 600 K its phonons are strongly damped. Heat then also shifts their frequencies, which is left out, and can change the value by a third or more.", "A separate calculation of its harmonic spectrum, by frozen waves, found no imaginary mode at its own wavevectors."]}, "run_times": {"this_property": ["Drawing of randomly displaced supercells: 4 s on 4 vCPUs (Intel Xeon).", "r²SCAN single point, 34 runs: from 23 s (144 atoms, 2 k-points) to 2.0 min (240 atoms, 3 k-points) on 16 vCPUs (AMD EPYC), summing to 34 min.", "r²SCAN DFPT permittivity and Born charges with their ground state (48 atoms, 16 k-points, further k-points of its own for the field's response): 5 s on one H100 GPU.", "phono3py and FourPhonon, phonon Boltzmann transport with three-phonon scattering and randomly sampled four-phonon processes, after a fit of force constants to given forces (48 atoms, 75 three-phonon q-points): 6.9 min on 16 vCPUs (Intel Xeon).", "Together these used 11 vCPU-hours and 5 s of an H100."]}}